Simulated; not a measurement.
{"formula": "Sm2UN4", "space_group": "Pbam", "property": "refractive index and optical absorption", "method": {"name": "r²SCAN by independent particles, moved to HSE06's gap, without excitons, local fields, phonons or spin–orbit coupling", "program": "our DFT code", "known_error": "We have no test with 4f electrons held in the core, and in our tests on 54 other crystals with direct gaps over 1.2 eV, it missed the refractive index measured below the gap by 3% on average."}, "notes": ["The onsets share the error of HSE06's gap. In our three tests on gaps that end in an empty f level, HSE06 without spin–orbit coupling lay 0 to 1.1 eV above the measured optical gap.", "Coordinates of k are in the reciprocal axes of the conventional cell.", "The remaining notes are on the crystal's structure and ground state.", "Sm is calculated as trivalent, with its 4f electrons held in the core, so their moment and levels are left out. Its PAW file is pslibrary's, regenerated with an added f projector that was set by agreement with VASP.", "Sm's empty 4f level may really lie below the conduction band, and narrow the gap.", "In our tests against measurement, r²SCAN bound U₂N₃ too strongly, by 0.12 to 0.15 eV per atom, though it had UN's formation energy right.", "The gap in r²SCAN is typically 20 to 30% too narrow, by our tests.", "With spin–orbit coupling a gap in r²SCAN is usually too narrow, so it needn't be nearer the real one than the gap without.", "The ground state's values with spin–orbit coupling are our DFT code's without it, plus the changes that VASP finds in r²SCAN, since our DFT code can't add it with our PAW files that hold 4f electrons in the core."], "caution": "Some of these results are doubtful; see the notes after them.", "values": {"refractive_index_at_long_wavelengths": 2.75, "electronic_permittivity": 7.58, "refractive_index_at_589_nm": 2.96, "refractive_index_at_589_nm_by_polarisation": {"along a": 2.96, "along b": 2.98, "along c": 2.92}, "birefringence_at_long_wavelengths": 0.062, "birefringence_at_589_nm": 0.059, "abbe_number": null, "onset_of_direct_absorption_at_1_per_μm_eV": 2.82, "onset_above_band_gap_eV": 0.46, "onset_of_direct_absorption_at_10_per_μm_eV": 3.12, "direct_absorption_at_589_nm_per_μm": 0, "efficiency_of_an_ideal_solar_cell_0.5_μm_thick_by_direct_absorption_percent": 5.5}, "structure": {"cell": {"a": 5.926, "b": 9.869, "c": 3.576}, "sites": [["Sm", "4g", 0.0656, 0.3226, 0], ["U", "2b", 0, 0, 0.5], ["N", "4g", 0.227, 0.0448, 0], ["N", "4h", 0.1399, 0.8097, 0.5]], "relaxed_in": "r²SCAN", "starting_structure": "a calculated one from the Alexandria database"}, "ground_state": {"method": "r²SCAN", "program": "our DFT code", "energy_above_hull_meV_per_atom": 0, "magnetic_order_without_4f_moments": "none"}, "notes_on_the_results": {"notes": ["Every transition is moved up by 1.11 eV, which makes the least direct gap 2.79 eV, as in HSE06. The band gap in HSE06 is 2.36 eV, and without phonons nothing is absorbed between the two.", "The transition across r²SCAN's least direct gap, at the zone-boundary point k = (0, 0, 0.5), is forbidden or nearly so: its Kane energy 2|p|²/m is under 0.01 eV. The first transition at that point whose mean Kane energy is 1 eV or more lies 0.95 eV higher.", "The polarisations' onsets lie close together: their spread, from where one reaches 1 per μm to where all do, is 0.07 eV.", "Up to 10 eV, the mean ε₂, smoothed by 0.1 eV, has a peak of 8.7 at 4.6 eV.", "The mean index rises by 0.2071 from 656 to 486 nm, for an Abbe number of 9.4, which doesn't count, since with phonons the crystal would absorb some of that light across its indirect gap.", "Sunlight (AM1.5G) offers 8.0 mA/cm² above the band gap of 2.36 eV, of which a film 500 nm thick on a mirror, with no reflection at its front, absorbs 2.9 by direct transitions. With only the radiative loss of a perfect absorber with that gap, a film's efficiency would be 5.5%. With so indirect a gap a real film also absorbs with a phonon's help, as silicon does, and could be far more efficient.", "With an empty 5f shell, the real absorption can begin far under HSE06's gap. UO₃'s begins about 1 eV under it (Wei et al., Chem. Sci. 16, 6744, 2025), and uranyl salts absorb from 2.5 eV (Skrodzki et al., Sci. Rep. 8, 11629, 2018), though our HSE06 gives UO₂F₂ a gap of 5.0 eV. If p, d or f levels of uranium form a band edge, spin–orbit coupling mixes them, which can brighten a weak or forbidden transition, though not one that parity forbids. The 4f electrons of Sm are held in the core, so every transition from or to them is missing, and the real crystal can absorb light below these onsets. r²SCAN misplaces the f levels of uranium, so the transitions from or to them are unreliable.", "Spin–orbit coupling, which is left out, narrows the least direct gap by an estimated 0.40 eV, and may move the onsets by as much. A solar cell's efficiency could be far from this one.", "The remaining notes are on the crystal's structure and ground state.", "The ground state's band edges weren't searched for again with spin–orbit coupling, so its gap with that may be too wide."]}, "run_times": {"this_property": ["Our DFT code, HSE06 single point with band energies (14 atoms, 72 k-points, bands at 6 k-points): 4.3 min on 16 vCPUs (Intel Xeon).", "Our DFT code, r²SCAN single point with independent-particle optics (14 atoms, 96 k-points, 145 bands, k·p interpolation between the k-points): 85 s on 4 vCPUs (Intel Xeon).", "Our DFT code, r²SCAN single point with independent-particle optics (14 atoms, 96 k-points, 1 k-point for the optics, 65 empty bands): 23 s on 4 vCPUs (Intel Xeon).", "Together these used 75 vCPU-minutes."]}}